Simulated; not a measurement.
{"subject": "Diffusion of one Ti adatom at an A step (with a square microfacet) of Ni(111)", "series": ["Adatoms at an A step (with a square microfacet) of Ni(111), in which the adatom changes", "Ti adatoms at an A step (with a square microfacet) of metals' close-packed faces, in which the substrate's metal changes"], "substrate": "The cell has Ni₈₀ and one adatom, in 10.05 × 10.36 Å at 90°, and is 24.1 Å high. It was cut from the fcc crystal (a = 3.554 Å in RPBE), with close-packed rows along x, and its lowest 40 atoms are held. The slab is the vicinal (3 2 2) face, whose straight steps have no kinks and lie only four or five rows apart. In RPBE the slab's moments of over 0.3 μB are all parallel. The clean slab was relaxed in each semilocal method, also from one random shake, which found nothing lower by over 0.02 eV. No other reconstruction was tried, whatever the real face does.", "method": {"RPBE": "Plane-wave PAW in the DFT code, with a cutoff of 420 eV (the middle of a smooth one), 3 × 3 k-points centred on Γ, Gaussian smearing of 0.15 eV extrapolated to zero, and a dipole correction. Spin is collinear, with a free moment. Each site and saddle is converged to 0.03 eV/Å on DFT's own forces, and each saddle's DFT curvature along its path is negative or nearly zero, unless a doubt says otherwise. Forces had an SCF tolerance of 1e-6 eV an atom, which is looser than the default. Each energy had the default, and the program's search for lower electronic states. In a magnetic slab that search keeps the order of the slab's moments.", "r²SCAN+rVV10": "Converged in the same way at its own lattice constant (-2.5%), with a cutoff of 510 eV. Its points began at RPBE's, and it had no search of its own for other sites or paths.", "search": "The learned potential PET-OMat-S v1.0.0, corrected to this case's 34 RPBE points, proposed the structures. From 17 unlike places it found 5 sites and traced 4 paths between sites, and 2 exchanges with one surface atom, of which DFT followed the lowest if it came within about 0.6 eV of the hops. Every energy here is DFT's, but which sites a saddle joins, and the stability of each point in other directions, rest on that corrected potential.", "left_out": "The energies have no zero-point or thermal part, and no spin–orbit coupling. The cell is neutral, and the surface has no defects but those named."}, "known_errors": ["Against 5 measured barriers along steps, r²SCAN+rVV10's median error is 35% (0.27 eV), and against 10 measured Ehrlich–Schwoebel barriers it is 0.15 eV (120% of their mean size), with 0.68 eV the worst. PBEsol's are 39% and 136%, and RPBE's 30% and 98%. Always guessing the median measured value would err by 18% and 0.05 eV (44%), so both miss our marks. It was noticed afterwards that one measured descent probably counts from a trap at the step's brink. Counted so, r²SCAN+rVV10's median error falls to 0.10 eV (85%), which still misses. Real steps have kinks, at which descent can be easier. On flat faces, mostly of metals, r²SCAN+rVV10's barriers have a median error of 26% against 87 measurements, which misses our mark of 20%.", "Against 26 measured adsorption energies of metal atoms, nearly all on metals, r²SCAN+rVV10's median error is 26% (0.53 eV; always guessing the measured median gives 15%), and it binds too strongly in 21. That misses our mark of 10%.", "A harder search from other starts, begun on another potential, was made for 7 random cases of this sort (1 slower one had not ended, and may do worse). It changed none of 27 barriers by over 0.03 eV, and 1 more had a value in only one of the searches. Rearranged structures are only met by chance, and it met one over 0.1 eV below the usual search's lowest in none of those cases.", "In 4 random cases at steps, one more layer with a finer k-mesh and more vacuum changed barriers by a mean of 0.02 eV (4% of their mean size) and at most 0.05 eV, and adsorption energies by a mean of 0.01 eV (1% or less of their mean size) and at most 0.01 eV. It changed one case's Ehrlich–Schwoebel barriers by more, from +0.09 to -0.06 eV by a hop, and from -0.07 to -0.16 by exchange. Wider terraces weren't tried. "], "meanings": "An adsorption energy is from the clean slab and the free atom, and is negative where the atom binds. The terrace's hop runs along the step, between the first and second rows behind the edge's own. A barrier for descending counts from the lowest site at the brink, or from the terrace's if the brink has none. An Ehrlich–Schwoebel barrier is the descent's saddle less that of the terrace's hop. In an exchange the adatom takes the place of an atom of the edge, and pushes it out to the step's foot. Exchange on the terrace and along the foot isn't covered, though on some (100) faces it is the terrace's easier move.", "energies_eV": {"barrier for hopping on the terrace": {"RPBE": 0.105, "r²SCAN+rVV10": 0.115}, "barrier for hopping along the step's foot": {"RPBE": 0.294, "r²SCAN+rVV10": 0.252}, "barrier for descending by a hop": {"RPBE": 0.774, "r²SCAN+rVV10": 0.758}, "Ehrlich–Schwoebel barrier, by a hop": {"RPBE": 0.887}, "barrier for descending by exchange": {"RPBE": 0.147, "r²SCAN+rVV10": 0.262}, "Ehrlich–Schwoebel barrier, by exchange": {"RPBE": 0.26}, "energy at the step's foot, from the terrace": {"RPBE": -0.878}, "adsorption energy at the step's foot": {"RPBE": -5.709, "r²SCAN+rVV10": -5.751}}, "rates_per_second": {"about": "At 25, 100, 250 and 400 °C, for crossing one copy of that saddle from the site that its barrier counts from, by transition-state theory with no tunnelling or recrossing. Every method takes RPBE's prefactors, which treat the adatom alone, on a held slab, as a quantum harmonic oscillator. The prefactors haven't been checked against measurements, and an error of 0.1 eV in a barrier changes a rate 49-fold at 25 °C and 5.6-fold at 400 °C.", "hopping on the terrace": {"prefactor": "2.9e12, 2.9e12, 2.9e12, 2.9e12 (from vibrations of 3.5, 3.8 and 8.1 THz at the site, and 4.6 and 8.0 THz across the saddle)", "RPBE": "4.9e10, 1.1e11, 2.8e11, 4.8e11", "r²SCAN+rVV10": "3.3e10, 8.2e10, 2.3e11, 4.0e11"}, "hopping along the step's foot": {"prefactor": "3.8e12, 3.8e12, 3.8e12, 3.8e12 (from vibrations of 3.4, 4.0 and 7.0 THz at the site, and 3.3 and 7.4 THz across the saddle)", "RPBE": "4.1e7, 4.1e8, 5.6e9, 2.4e10", "r²SCAN+rVV10": "2.1e8, 1.5e9, 1.4e10, 4.9e10"}, "descending by a hop": {"prefactor": "2.2e12, 2.2e12, 2.2e12, 2.2e12 (from vibrations of 2.9, 4.1 and 7.8 THz at the site, and 5.6 and 7.3 THz across the saddle)", "RPBE": "1.9e-1, 7.9e1, 7.8e4, 3.6e6", "r²SCAN+rVV10": "3.5e-1, 1.3e2, 1.1e5, 4.7e6"}, "descending by exchange": {"prefactor": "2.9e12, 2.9e12, 2.9e12, 2.9e12 (assumed to be that for hopping on the terrace, so these rates may be tenfold off or more)", "RPBE": "9.6e9, 3.0e10, 1.1e11, 2.3e11", "r²SCAN+rVV10": "1.1e8, 8.5e8, 8.7e9, 3.2e10"}}, "sites_and_saddles_in_RPBE": {"terrace site": {"nearest_neighbours_A": "1 Ni at 2.20, 1 Ni at 2.22, 1 Ni at 2.24", "distance_beyond_the_edge's_row_A": -2.87, "height_over_the_edge's_row_A": 1.7, "most_displaced_atom_of_the_slab": "Ni, by 0.08 Å", "adatom's_Bader_charge_e": 1.05, "adatom's_Hirshfeld_moment_muB_along_the_top_layer's": -0.37, "change_in_the_work_function_eV": -0.87, "atoms_around_the_adatom_A": "Ti 0.00 0.00 0.00; Ni -0.03 1.12 -1.90; Ni 1.29 -1.10 -1.44; Ni -1.34 -1.09 -1.42; Ni 2.47 1.05 -1.84; Ni -0.03 -3.11 -1.07; Ni -2.54 1.05 -1.84; Ni -0.03 -0.79 -3.60; Ni 1.24 3.19 -2.29; Ni -1.30 3.18 -2.29; Ni 3.75 -1.07 -1.44; Ni 2.49 -3.17 -1.09"}, "saddle on the terrace": {"energy_over_the_terrace_site_eV": 0.105, "nearest_neighbours_A": "1 Ni at 2.16, 1 Ni at 2.17, 1 Ni at 2.49", "distance_beyond_the_edge's_row_A": -3.28, "height_over_the_edge's_row_A": 1.71, "most_displaced_atom_of_the_slab": "Ni, by 0.12 Å", "adatom's_Bader_charge_e": 1.05, "adatom's_Hirshfeld_moment_muB_along_the_top_layer's": -0.48, "change_in_the_work_function_eV": -0.84, "adatom's_rough_share_of_the_motion_along_the_path": 0.9, "atoms_around_the_adatom_A": "Ti 0.00 0.00 0.00; Ni -0.82 0.73 -1.86; Ni 0.55 -1.57 -1.39; Ni 1.71 0.63 -1.70; Ni -1.97 -1.43 -1.30; Ni 0.48 2.78 -2.21; Ni 3.02 -1.48 -1.36; Ni -0.76 -3.56 -1.01; Ni -0.77 -1.19 -3.53; Ni -3.30 0.65 -1.80; Ni 0.49 0.94 -3.94; Ni 1.74 -1.19 -3.53; Ni -2.06 2.79 -2.23; Ni 1.77 -3.61 -1.02"}, "site at the brink": {"energy_over_the_terrace_site_eV": 0.218, "nearest_neighbours_A": "1 Ni at 2.16, 1 Ni at 2.25, 1 Ni at 2.26", "distance_beyond_the_edge's_row_A": -0.84, "height_over_the_edge's_row_A": 1.66, "most_displaced_atom_of_the_slab": "Ni, by 0.13 Å", "adatom's_Bader_charge_e": 1.0, "adatom's_Hirshfeld_moment_muB_along_the_top_layer's": -0.46, "change_in_the_work_function_eV": -0.86, "atoms_around_the_adatom_A": "Ti 0.00 0.00 0.00; Ni -0.02 1.03 -1.90; Ni 1.27 -1.21 -1.41; Ni -1.29 -1.20 -1.41; Ni 2.47 0.92 -1.77; Ni -2.50 0.92 -1.78; Ni -0.02 -0.96 -3.54; Ni 1.26 3.06 -2.24; Ni -1.29 3.06 -2.24; Ni 3.76 -1.15 -1.44"}, "saddle of the descent by a hop": {"energy_over_the_terrace_site_eV": 0.992, "nearest_neighbours_A": "2 Ni at 2.09", "distance_beyond_the_edge's_row_A": 0.69, "height_over_the_edge's_row_A": 1.36, "most_displaced_atom_of_the_slab": "Ni, by 0.15 Å", "adatom's_Bader_charge_e": 0.97, "adatom's_Hirshfeld_moment_muB_along_the_top_layer's": -0.51, "change_in_the_work_function_eV": -0.94, "adatom's_rough_share_of_the_motion_along_the_path": 0.9, "atoms_around_the_adatom_A": "Ti 0.00 0.00 0.00; Ni 1.41 0.39 -1.49; Ni -1.41 0.39 -1.49; Ni 0.00 2.44 -1.75; Ni 0.00 0.60 -3.53; Ni 1.25 -1.53 -3.00; Ni -1.26 -1.53 -3.00; Ni 2.54 2.51 -1.82; Ni -2.54 2.51 -1.82; Ni 3.80 0.43 -1.47; Ni -3.80 0.43 -1.47"}, "saddle of the descent by exchange": {"energy_over_the_terrace_site_eV": 0.365, "nearest_neighbours_A": "1 Ni at 2.16, 1 Ni at 2.24, 1 Ni at 2.32", "distance_beyond_the_edge's_row_A": -0.74, "height_over_the_edge's_row_A": 1.25, "most_displaced_atom_of_the_slab": "Ni, by 0.99 Å, with its neighbours 1 Ti at 2.16, 1 Ni at 2.26 Å", "adatom's_Bader_charge_e": 1.08, "adatom's_Hirshfeld_moment_muB_along_the_top_layer's": -0.37, "change_in_the_work_function_eV": -0.64, "adatom's_rough_share_of_the_motion_along_the_path": 0.3, "atoms_around_the_adatom_A": "Ti 0.00 0.00 0.00; Ni 0.49 -1.89 -0.93; Ni -1.13 1.22 -1.50; Ni 1.41 1.16 -1.43; Ni -2.20 -0.96 -0.99; Ni 2.69 -0.91 -0.99; Ni -1.07 -0.77 -3.09; Ni 1.38 -0.77 -3.07; Ni 0.15 3.26 -1.86; Ni 0.16 1.38 -3.59; Ni -3.60 1.11 -1.43; Ni 0.08 -3.00 -2.85"}, "site at the step's foot": {"energy_over_the_terrace_site_eV": -0.878, "nearest_neighbours_A": "1 Ni at 2.32, 1 Ni at 2.33, 1 Ni at 2.41, 1 Ni at 2.47, 1 Ni at 2.48", "distance_beyond_the_edge's_row_A": 2.19, "height_over_the_edge's_row_A": -0.09, "most_displaced_atom_of_the_slab": "Ni, by 0.06 Å", "adatom's_Bader_charge_e": 1.15, "adatom's_Hirshfeld_moment_muB_along_the_top_layer's": -0.47, "change_in_the_work_function_eV": -0.42, "atoms_around_the_adatom_A": "Ti 0.00 0.00 0.00; Ni 1.29 0.23 -1.92; Ni -1.30 0.22 -1.92; Ni -0.01 -1.89 -1.50; Ni 1.24 2.11 -0.32; Ni -1.26 2.11 -0.32; Ni -0.01 2.36 -2.41; Ni 2.51 -1.90 -1.53; Ni -2.52 -1.90 -1.53; Ni -0.01 0.55 -4.12; Ni 1.25 -1.57 -3.69"}, "saddle along the step's foot": {"energy_over_the_terrace_site_eV": -0.584, "nearest_neighbours_A": "1 Ni at 2.18, 2 Ni at 2.42, 1 Ni at 2.47", "distance_beyond_the_edge's_row_A": 2.59, "height_over_the_edge's_row_A": -0.2, "most_displaced_atom_of_the_slab": "Ni, by 0.20 Å", "adatom's_Bader_charge_e": 1.15, "adatom's_Hirshfeld_moment_muB_along_the_top_layer's": -0.49, "change_in_the_work_function_eV": -0.43, "adatom's_rough_share_of_the_motion_along_the_path": 0.91, "atoms_around_the_adatom_A": "Ti 0.00 0.00 0.00; Ni 0.00 0.70 -2.07; Ni -1.26 -1.47 -1.45; Ni 1.27 -1.47 -1.45; Ni 0.00 2.45 -0.31; Ni -2.50 0.64 -1.82; Ni 2.50 0.64 -1.82; Ni -2.49 2.55 -0.28; Ni 2.49 2.55 -0.28; Ni 0.00 -3.60 -1.07; Ni 0.00 -1.17 -3.67; Ni -1.27 2.80 -2.39; Ni 1.28 2.80 -2.39"}}, "clean_surface": {"work_function_eV": {"RPBE": 4.68, "r²SCAN+rVV10": 4.78}, "largest_Hirshfeld_moment_of_an_atom_muB": {"RPBE": 0.77, "r²SCAN+rVV10": 0.92}}, "free_atom": {"moment_muB": {"RPBE": 3.7, "r²SCAN+rVV10": 4.0}, "note": "Each is that method's lowest state, while the real atom has 2 unpaired electrons (by ASE's table)."}, "run_times": ["r²SCAN+rVV10 relaxation of a bulk metal in the DFT code (1 atoms): 9 s on 8 vCPUs (AMD EPYC).", "r²SCAN+rVV10 relaxation of a clean slab (80 atoms): 1,512 s on 16 vCPUs (Intel Xeon 6975P-C).", "RPBE relaxation of a bulk metal in the DFT code (1 atoms): 8 s on 8 vCPUs (AMD EPYC).", "RPBE relaxation of a clean slab, 2 runs (80 atoms): 69 to 337 s each on 16 vCPUs (AMD EPYC).", "search for sites and paths on the learned potential PET-OMat-S v1.0.0 (81 atoms): 425 s on 8 vCPUs (AMD EPYC).", "RPBE single points that steer the search in the DFT code, 8 runs (81 atoms): 175 to 711 s each on 16 vCPUs (AMD EPYC, Intel Xeon).", "search for sites and paths on the learned potential PET-OMat-S v1.0.0, corrected to the DFT points so far, 4 runs (81 atoms): 139 to 515 s each on 8 vCPUs (AMD EPYC).", "RPBE points that settle a minimum, and its search for lower states, in the DFT code, 3 runs (81 atoms): 525 to 794 s each on 16 vCPUs (AMD EPYC).", "RPBE points that settle a saddle, and its search for lower states, in the DFT code, 4 runs (81 atoms): 713 to 1,694 s each on 16 vCPUs (Intel Xeon).", "RPBE single point of a clean slab, with the search for lower states, in the DFT code (80 atoms): 314 s on 16 vCPUs (AMD EPYC).", "RPBE states of a free atom in the DFT code (1 atoms): 65 s on 8 vCPUs (AMD EPYC).", "RPBE single points for the adatom's vibrations in the DFT code, 6 runs (81 atoms): 361 to 643 s each on 16 vCPUs (AMD EPYC, Intel Xeon).", "r²SCAN+rVV10 single point of a clean slab, with the search for lower states, in the DFT code (80 atoms): 855 s on 16 vCPUs (Intel Xeon).", "r²SCAN+rVV10 states of a free atom in the DFT code (1 atoms): 75 s on 8 vCPUs (AMD EPYC).", "r²SCAN+rVV10 points that settle a minimum, and its search for lower states, in the DFT code, 3 runs (81 atoms): 1,363 to 2,167 s each on 16 vCPUs (AMD EPYC, Intel Xeon).", "r²SCAN+rVV10 points that settle a saddle, and its search for lower states, in the DFT code, 4 runs (81 atoms): 1,232 to 3,981 s each on 16 vCPUs (AMD EPYC).", "r²SCAN+rVV10 points that settle a minimum, and its search for lower states, in the DFT code (81 atoms): 105 s on one H100."]}